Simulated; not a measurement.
{"step": "Al(N(CH3)2)2* + TiI4* → Al(N(CH3)2)2I* + TiI3*", "face": "γ-TiAl(110)", "about": "Part of a network of reactions for the thermal atomic layer deposition of TiAl on itself. The slab was cut from the crystal at rev-vdW-DF2's lattice (a = 2.808, c = 4.064 Å), and is 8.4 Å thick, with its lowest 57% of atoms held and Al outermost. Its indices are those of the usual four-atom cell, whose a is √2 times that one. In rev-vdW-DF2 it had the lowest surface energy, by only 1 to 3%, of 8 endings of 5 low-index faces that aren't polar, each in its smallest cell, at chemical potentials midway between those of the film's equilibria with its two neighbouring solids. In rev-vdW-DF2's tests of this slab with Cl, CO and an adatom, a finer k-mesh than the energies' moved an energy of adsorption by up to 0.02 eV (1.3%), a wider cell (where the site was the same) by 0.02 eV (1.4%), and more held layers by 0.09 eV (6.0%), where the percentages are of those energies' mean size. The film is taken to be this form of the crystal, though it may grow in another, or be amorphous. The clean slab has no moment in rev-vdW-DF2, but r²SCAN+rVV10 has a magnetic state that is 5 meV an atom lower, which isn't used.", "method": "Plane-wave PAW DFT in our DFT code. rev-vdW-DF2 made the structures and vibrations, from starts that learned potentials proposed, and r²SCAN+rVV10, optB88-vdW and RPBE are single points on those structures. optB88-vdW is close kin to rev-vdW-DF2, so their agreement shows little, and RPBE has no dispersion, so it binds large fragments too weakly. A star marks what is adsorbed. Each fragment is alone in its cell on a clean face, where a film that grows is crowded and rough. Energies are electronic, with no zero-point energy unless they say so. The slab is Al64Ti48, with its lowest 64 atoms held, in a cell of 1.83 nm² by 25 Å, with a dipole correction. Its k-mesh is 2×2 shifted for structures and 2×2 shifted for energies, which are extrapolated from a Gaussian smearing of 0.2 eV. Each energy had a search for lower electronic states. rev-vdW-DF2's also tested for a magnet, and the other methods have spin only where it found one. Wavenumbers are with the slab held still, so by the reduced mass the stretch of a bond to one of its atoms is too low, by up to about half where that atom is much the lighter. Reactants and products are each at their lowest found, and apart, from runs that aren't among those timed here. For a metal complex that any cycle doses, a whole silane, H2, O2, O3 and N2O, that is only among the forms in which it lands from the gas. Atoms count as bonded within 1.22 times the sum of their covalent radii plus 0.1 Å, and hollows of different stacking aren't told apart.", "search": "The learned potential PET-MAD began 18 scans and 40 guesses with the bonds half made, and refined the lowest, which it also tried at 24 other places. Another learned potential climbed from 32 copies of the lowest tops. DFT tried 2 of the lowest paths, and a lower one may exist. Moves between sites and conformers are taken to be faster than the step. One calculator jumped between all these structures, which is the likely cause of any warning on its trajectory's energy.", "known_errors": ["Against 15 barriers of small molecules on Ru, Rh, Ir and NiAl, derived from measurements (three are those of functionals that match molecular beams, one of them RPBE), the mean absolute error was 0.41 eV (46% of the mean size) in rev-vdW-DF2, 0.50 (55%) in r²SCAN+rVV10, 0.35 (39%) in optB88-vdW and 0.16 (18%) in RPBE. On average rev-vdW-DF2 put the 7 from the gas 0.56 eV (77%) too low, the 5 splittings on the surface 0.29 eV (31%) too low and the 3 recombinations 0.28 eV (22%) too high. In rev-vdW-DF2, 29 differences between them of over 0.2 eV (0.87 on average) were 58% off, and 86% had the right sign. So rev-vdW-DF2 missed our pass mark (0.2 eV and 25%, with differences under 50% off and 85% right in sign). RPBE met it. Trends between faces are barely tested. No measured case had a halogen, a precursor or a large ligand, or was on Mo or a silicide.", "In all 26 whole reactions that were checked against tabulated enthalpies (of metal halides, carbonyls and RuO₄), all four methods put the way from the gaseous precursor to the film too far uphill, by a mean 1.6 to 1.9 eV a molecule (47% to 57% of the mean size). Their spread doesn't show this error, and how it's shared among the steps is unknown.", "A random 162 steps were searched again on PET-MAD alone, about three times as hard and from another seed. In rev-vdW-DF2 its top was over 0.1 eV lower (about 14% of a typical barrier) in 24, and that much higher in 11. Only 10 of the lower ones were converged saddles that lead to the products, and those were at most 0.5 eV lower.", "As a test of the program alone, VASP made r²SCAN+rVV10 single points on the same structures for 1099 steps of smaller fragments without spin. Its barriers differed from our DFT code's by a mean 0.004 eV (0.6% of their mean size), and by at most 0.03."], "outcome": "The top is a saddle that was converged on DFT's forces, with a negative curvature along its mode. DFT relaxations from its two sides gave the structures before and after it. Those could stop at 0.05 eV/Å, so either may be a shelf and no true minimum.", "top_above_the_reactants_eV": {"rev-vdW-DF2": -1.32, "r²SCAN+rVV10": -1.47, "optB88-vdW": -1.22, "RPBE": -0.51, "range": "0.96 eV, 85% of their mean size (0.25 eV without RPBE)"}, "reaction_energy_eV": {"rev-vdW-DF2": -1.62, "r²SCAN+rVV10": -1.81, "optB88-vdW": -1.52, "RPBE": -1.05, "range": "0.76 eV, 51% of their mean size (0.29 eV without RPBE)", "signs": "agree"}, "rates": {"about": "By transition-state theory, at kT/h over the highest in free energy of the top and the two sides, with no tunnelling, diffusion or count of equivalent paths. Where two fragments meet, a constant is per site, and is to be multiplied by both coverages. The adsorbate's atoms vibrate harmonically on a rigid slab, with imaginary modes and those under 50 cm⁻¹ raised to that, which understates the entropy of what is loosely bound.", "°C": [200, 300, 400], "forward": "In every method its free energy only falls, so it's at the theory's ceiling of kT/h, about 1e13 per s.", "backward": {"rev-vdW-DF2_zero_point_change_to_the_top_eV": -0.02, "rev-vdW-DF2_prefactor_over_the_top_at_300_°C_per_s": "1.8e+12", "log10_rate_constant_per_s": {"rev-vdW-DF2": [-3.0, 0.1, 2.3], "r²SCAN+rVV10": [-4.9, -1.5, 0.9], "optB88-vdW": [-1.8, 1.0, 3.1], "RPBE": [3.2, 5.2, 6.6], "range": [8.1, 6.7, 5.7], "range_without_RPBE": [3.1, 2.5, 2.2]}}}, "in_rev-vdW-DF2": {"apart": {"Al(N(CH3)2)2*": "Al to 4 Al and 1 Ti; N to 1 Al (×2)", "TiI4*": "I to 1 Al (×3)", "Al(N(CH3)2)2I*": "Al to 4 Al and 1 Ti; N to 1 Al (×2)", "TiI3*": "Ti to 4 Al and 1 Ti; I to 1 Al (×3)"}, "along_the_path": {"before": {"eV_against_the_top_on_the_structures_mesh": -0.31, "parting_Ti20–I22_Å": 2.82, "forming_Al1–I22_Å": 4.86, "bonded": "Al to 4 Al and 1 Ti; N to 1 Al (×2); Ti to 4 Al and 1 Ti; I to 1 Al (×4)"}, "top": {"eV_against_the_top_on_the_structures_mesh": 0.0, "parting_Ti20–I22_Å": 3.66, "forming_Al1–I22_Å": 3.18, "bonded": "Al to 4 Al and 1 Ti; N to 1 Al (×2); Ti to 4 Al and 1 Ti; I to 1 Al (×3); I to 2 Al"}, "after": {"eV_against_the_top_on_the_structures_mesh": -0.06, "parting_Ti20–I22_Å": 4.18, "forming_Al1–I22_Å": 2.77, "bonded": "Al to 3 Al and 1 Ti; N to 1 Al (×2); Ti to 4 Al and 1 Ti; I to 1 Al (×4)"}}, "at_the_top": {"bonds_to_the_slab_Å": {"Al1–Ti(s)": [2.68], "Al1–Al(s)": [2.69, 2.75, 2.83, 3.17], "N6–Al(s)": [2.07], "N15–Al(s)": [2.09], "Ti20–Ti(s)": [2.71], "Ti20–Al(s)": [2.9, 2.92, 2.95, 2.99], "I21–Al(s)": [2.82], "I22–Al(s)": [2.97, 3.02], "I23–Al(s)": [2.82], "I24–Al(s)": [2.76]}, "own_bonds_Å": {"Al1–N6": 2.0, "C2–N6": 1.48, "N6–C7": 1.48, "Al1–N15": 1.98, "C11–N15": 1.48, "N15–C16": 1.48, "Ti20–I21": 2.81, "Al1–I22": 3.18, "Ti20–I23": 2.81, "Ti20–I24": 2.84}, "bader_charge_e": -2.11, "bader_charges_e": {"Al1": 1.17, "C2": 0.28, "N6": -1.5, "C7": 0.29, "C11": 0.29, "N15": -1.5, "C16": 0.29, "Ti20": 1.03, "I21": -0.62, "I22": -0.62, "I23": -0.62, "I24": -0.65}, "work_function_eV": {"clean": 4.27, "with_it": 4.11}, "d_band_centre_of_the_bonded_atoms_when_clean_eV": 1.13, "moment_of_the_cell_μB": 0.51, "largest_move_of_a_slab_atom_Å": 0.23, "wavenumbers_cm-1": "46i 20 35 42 54 59 67 72 77 80 88 94 95 104 123 130 156 167 175 191 192 194 205 215 241 257 274 278 288 310 346 367 404 423 487 514 878 884 1010 1016 1071 1074 1082 1096 1130 1135 1192 1198 1380 1382 1404 1408 1410 1418 1430 1431 1435 1437 1446 1451 2889 2891 2901 2902 2942 2956 2957 2958 2960 3008 3012 3016", "structure_Å": "Al1 0.00 0.00 1.35; C2 -2.31 1.00 2.80; H3 -1.83 1.14 3.78; H4 -3.40 0.96 2.95; H5 -2.09 1.87 2.17; N6 -1.83 -0.23 2.14; C7 -2.22 -1.39 2.97; H8 -3.31 -1.36 3.14; H9 -1.98 -2.33 2.47; H10 -1.71 -1.37 3.95; C11 1.13 2.19 2.90; H12 1.98 2.89 2.96; H13 0.80 1.94 3.92; H14 0.30 2.71 2.40; N15 1.52 0.96 2.17; C16 2.60 0.31 2.96; H17 2.24 0.01 3.96; H18 3.44 1.02 3.08; H19 2.96 -0.59 2.45; Ti20 1.81 -6.16 1.52; I21 -0.73 -6.29 2.72; I22 0.99 -2.76 2.59; I23 2.31 -8.56 2.89; I24 4.13 -5.22 2.86; Ti(s) -0.22 0.33 -1.30; Al(s) -2.55 -0.48 0.21; Al(s) -0.31 -2.25 -0.09; Al(s) -0.20 2.81 -0.09; Al(s) 2.13 1.29 0.20; Ti(s) 1.90 -6.24 -1.18; Al(s) -0.48 -7.15 0.04; Al(s) 2.04 -3.69 -0.02; Al(s) 1.82 -8.76 0.12; Al(s) 4.29 -5.30 0.10"}}, "notes": ["TiI4* is taken as it lands from the gas, with no full bond from its Ti to the slab. A form with one may be much lower, and may be the one in which it lands on another face.", "Whatever has over nine atoms other than H is in a wider cell than the rest. Each energy is taken against its own cell's clean slab.", "In rev-vdW-DF2, r²SCAN+rVV10, optB88-vdW, RPBE the top lies below the reactants or the products, so the barrier is only the rise to the higher of those."], "doubts": ["Some of these results are doubtful; see the notes after them."], "notes_on_the_results": {"doubts": ["TiI4* has a moment, but r²SCAN+rVV10 would make the whole slab a magnet. So that method ran without spin, and its energy includes rev-vdW-DF2's change with spin, of -0.06 eV.", "TiI4* has a moment in RPBE that differs from rev-vdW-DF2's by over 2 μB, so that energy may include the slab's own magnetism.", "The top has a moment, but r²SCAN+rVV10 would make the whole slab a magnet. So that method ran without spin, and its energy includes rev-vdW-DF2's change with spin, of -0.01 eV.", "The top has a moment in RPBE that differs from rev-vdW-DF2's by over 2 μB, so that energy may include the slab's own magnetism.", "The top had the program's warning on its electronic state: unconfirmed state.", "The minimum just before the top, with the reactants side by side, lies 1.63 eV below them apart, so the barrier from there is that much higher."]}, "run_times": ["a search for a fragment's poses with the learned potential PET-MAD (131 atoms): 599 s on 16 vCPUs (AMD EPYC).", "a search for a step's saddles with the learned potential PET-MAD (136 atoms): 2,352 s on 16 vCPUs (AMD EPYC).", "rev-vdW-DF2 search for a saddle and its ends in our DFT code, with the learned potential PET-MAD choosing the steps (136 atoms): 1,364 s on 16 vCPUs (AMD EPYC).", "rev-vdW-DF2 relaxation of a slab in our DFT code (112 atoms): 58 s on 16 vCPUs (AMD EPYC).", "rev-vdW-DF2 single point on a slab in our DFT code, with a search for lower electronic states, 4 runs (112 to 136 atoms): 33 to 1,088 s each on 16 vCPUs (AMD EPYC, Intel Xeon).", "r²SCAN+rVV10 single point on a slab in our DFT code, with a search for lower electronic states, 2 runs (112 to 136 atoms): 116 to 211 s each on 16 vCPUs (AMD EPYC).", "optB88-vdW single point on a slab in our DFT code, with a search for lower electronic states, 2 runs (112 to 136 atoms): 92 to 449 s each on 16 vCPUs (AMD EPYC, Intel Xeon).", "RPBE single point on a slab in our DFT code, with a search for lower electronic states, 2 runs (112 to 136 atoms): 26 to 1,809 s each on 16 vCPUs (AMD EPYC, Intel Xeon).", "searches for saddles and their ends with a learned potential, and not DFT (136 atoms): 28 s on one shared H100.", "rev-vdW-DF2 force constants of an adsorbate by finite differences in our DFT code, 4 runs (136 atoms): 1,234 to 3,802 s each on 16 vCPUs (AMD EPYC, Intel Xeon)."]}